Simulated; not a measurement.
{"series": "The resistivity of foreign atoms between the sites of CoSi2", "what_changes": "the foreign element", "about": "These values are gathered from the members' own records, and the series may have further members that aren't given here. A pair of members is compared in the methods that have both. The methods disagree on it if two put it in opposite orders, each by more than any stated margin, and it's otherwise too close to tell if one is within that margin. Signs are counted likewise. A percentage is null where the mean size is within the margin. Agreement between methods doesn't show that they're right.", "quantities": [{"quantity": "the added resistivity in the dilute limit, in µΩ·cm per at.%, as a mean over directions", "methods_and_checks": ["The cold residual resistivity of a lone relaxed defect, by plane-wave PAW DFT, with no spin–orbit coupling. This method passed its lab check on elemental metals. The main method differed from the measured residual resistivities of 67 solutes and vacancies, in 12 elemental metals, by 30% on average, where our limit for passing is 35%. The 6 vacancies were off by a factor of 1.6 on average (5 too high), and the 12 solutes in cobalt by a factor of 1.6 on average (11 too low). The worst was a magnetic solute, too low by a factor of 4.9 in r²SCAN, but within a quarter in three other functionals. The main method differed from 6 less certain values, among them Ru's only two, by a factor of 2.3 on average. We found no measurement for Rh, Ir or a compound."], "members": [{"member": "H", "r²SCAN": 1.28, "PBEsol": 1.23, "RPBE": 1.28, "LAK": 1.3}, {"member": "B as an extra atom that has pushed Co off its site", "note": "A host atom has moved 3.70 Å from its site, so the method is less reliable for it. The structure shown doesn't reach the pushed Co, which lies in a hole 4.66 Å from the guest, at -2.69 -2.69 -2.69. The two moves of Co that are listed amount to that one. In r²SCAN the pair of the guest and the pushed atom is hardly bound, if at all, as its energy is +0.01 eV against two separate defects, B on the Co site and an extra Co atom.", "r²SCAN": 16.5, "PBEsol": 17.0, "RPBE": 17.3, "LAK": 16.1}, {"member": "C as an extra atom that has pushed Co off its site", "note": "A host atom has moved 2.61 Å from its site, so the method is less reliable for it. In r²SCAN it lies 0.3 eV above two separate defects, C on the Co site and an extra Co atom, so it's probably only metastable against parting into those.", "r²SCAN": 20.6, "PBEsol": 20.4, "RPBE": 20.8, "LAK": 21.1}, {"member": "O as an extra atom that has pushed Co off its site", "note": "A host atom has moved 2.48 Å from its site, so the method is less reliable for it. Another form lies within 0.04 eV, and may be the real one.", "r²SCAN": 26.0, "PBEsol": 25.9, "RPBE": 26.1, "LAK": 26.1}, {"member": "F as an extra atom that has pushed Co off its site", "note": "A host atom has moved 2.45 Å from its site, so the method is less reliable for it.", "r²SCAN": 28.0, "PBEsol": 27.9, "RPBE": 28.1, "LAK": 28.1}, {"member": "Mg", "note": "The small cell's value is 23% lower, so the large one's may not have converged.", "r²SCAN": 2.07, "PBEsol": 1.98, "RPBE": 2.12, "LAK": 2.17}, {"member": "Al", "note": "The small cell's value is 23% lower, so the large one's may not have converged.", "r²SCAN": 2.21, "PBEsol": 2.17, "RPBE": 2.31, "LAK": 2.34}, {"member": "P begun between the sites, with a host atom displaced", "note": "A host atom has moved 1.92 Å from its site, so the name says only how the defect began, and the method is less reliable for it. In r²SCAN it lies 0.4 eV above two separate defects, P on the Co site and an extra Co atom, so it's probably only metastable against parting into those.", "r²SCAN": 13.8, "PBEsol": 13.7, "RPBE": 13.9, "LAK": 14.0}, {"member": "S as an extra atom that has pushed Co off its site", "note": "A host atom has moved 2.71 Å from its site, so the method is less reliable for it. In r²SCAN it lies 0.6 eV above two separate defects, S on the Co site and an extra Co atom, so it's probably only metastable against parting into those.", "r²SCAN": 21.3, "PBEsol": 21.1, "RPBE": 21.4, "LAK": 21.9}, {"member": "Cl as an extra atom that has pushed Co off its site", "note": "A host atom has moved 2.64 Å from its site, so the method is less reliable for it. In r²SCAN it lies 0.4 eV above two separate defects, Cl on the Co site and an extra Co atom, so it's probably only metastable against parting into those.", "r²SCAN": 22.4, "PBEsol": 22.1, "RPBE": 22.4, "LAK": 22.7}, {"member": "Ar as an extra atom that has pushed Co off its site", "note": "A host atom has moved 2.61 Å from its site, so the method is less reliable for it. Its r²SCAN energy of formation is about 0.3 eV lower than in the small cell, and so may not have converged. In r²SCAN it lies 0.2 eV above two separate defects, Ar on the Co site and an extra Co atom, so it's probably only metastable against parting into those.", "r²SCAN": 25.5, "PBEsol": 25.3, "RPBE": 25.6, "LAK": 25.8}, {"member": "Ti", "r²SCAN": 5.79, "PBEsol": 6.01, "RPBE": 5.86, "LAK": 5.51}, {"member": "V", "r²SCAN": 10.5, "PBEsol": 10.5, "RPBE": 10.5, "LAK": 10.3}, {"member": "Cr", "note": "Its final runs have a smearing of 0.03 eV, in place of our usual 0.1, unless this note says otherwise. The functionals differ widely here. A magnetic defect's scattering depends on how near each puts its spin-split levels to the Fermi level, so the first one's value is no surer than the others'.", "r²SCAN": 6.12, "PBEsol": 10.5, "RPBE": 8.62}, {"member": "Mn", "note": "The functionals differ widely here. A magnetic defect's scattering depends on how near each puts its spin-split levels to the Fermi level, so the first one's value is no surer than the others'.", "r²SCAN": 7.35, "PBEsol": 10.3, "RPBE": 8.93}, {"member": "Fe", "r²SCAN": 7.27, "PBEsol": 8.52, "RPBE": 8.62, "LAK": 6.32}, {"member": "Ni as an extra atom that has pushed Co off its site", "note": "A host atom has moved 2.63 Å from its site, so the method is less reliable for it. In r²SCAN the pair of the guest and the pushed atom is hardly bound, if at all, as its energy is +0.11 eV against two separate defects, Ni on the Co site and an extra Co atom.", "r²SCAN": 6.99, "PBEsol": 7.17, "RPBE": 7.36, "LAK": 7.02}, {"member": "Cu as an extra atom that has pushed Co off its site", "note": "A host atom has moved 2.57 Å from its site, so the method is less reliable for it. In r²SCAN the pair of the guest and the pushed atom is hardly bound, if at all, as its energy is +0.14 eV against two separate defects, Cu on the Co site and an extra Co atom.", "r²SCAN": 9.96, "PBEsol": 10.1, "RPBE": 10.5, "LAK": 10.1}, {"member": "Zn as an extra atom that has pushed Co off its site", "note": "A host atom has moved 2.48 Å from its site, so the method is less reliable for it. In r²SCAN the pair of the guest and the pushed atom is hardly bound, if at all, as its energy is +0.13 eV against two separate defects, Zn on the Co site and an extra Co atom.", "r²SCAN": 13.1, "PBEsol": 13.2, "RPBE": 13.7, "LAK": 13.4}, {"member": "Ga as an extra atom that has pushed Co off its site", "note": "A host atom has moved 2.40 Å from its site, so the method is less reliable for it. In r²SCAN it lies 0.2 eV above two separate defects, Ga on the Co site and an extra Co atom, so it's probably only metastable against parting into those.", "r²SCAN": 14.7, "PBEsol": 14.7, "RPBE": 15.2, "LAK": 14.8}, {"member": "Ge as an extra atom that has pushed Co off its site", "note": "A host atom has moved 2.32 Å from its site, so the method is less reliable for it. In r²SCAN it lies 0.4 eV above two separate defects, Ge on the Co site and an extra Co atom, so it's probably only metastable against parting into those.", "r²SCAN": 16.3, "PBEsol": 16.2, "RPBE": 16.6, "LAK": 16.5}, {"member": "Zr", "r²SCAN": 6.62, "PBEsol": 6.87, "RPBE": 6.59, "LAK": 6.32}, {"member": "Nb", "r²SCAN": 9.44, "PBEsol": 9.76, "RPBE": 9.54, "LAK": 9.09}, {"member": "Mo", "r²SCAN": 15.0, "PBEsol": 14.8, "RPBE": 15.0, "LAK": 15.1}, {"member": "Ru", "r²SCAN": 9.3, "PBEsol": 9.6, "RPBE": 9.84, "LAK": 8.99}, {"member": "Rh as an extra atom that has pushed Co off its site", "note": "A host atom has moved 2.70 Å from its site, so the method is less reliable for it. In r²SCAN the pair of the guest and the pushed atom is hardly bound, if at all, as its energy is +0.03 eV against two separate defects, Rh on the Co site and an extra Co atom.", "r²SCAN": 9.63, "PBEsol": 9.76, "RPBE": 9.88, "LAK": 9.62}, {"member": "Pd as an extra atom that has pushed Co off its site", "note": "A host atom has moved 2.66 Å from its site, so the method is less reliable for it. In r²SCAN the pair of the guest and the pushed atom is hardly bound, if at all, as its energy is +0.13 eV against two separate defects, Pd on the Co site and an extra Co atom.", "r²SCAN": 11.3, "PBEsol": 11.2, "RPBE": 11.6, "LAK": 11.8}, {"member": "Ag as an extra atom that has pushed Co off its site", "note": "A host atom has moved 2.59 Å from its site, so the method is less reliable for it. In r²SCAN the pair of the guest and the pushed atom is hardly bound, if at all, as its energy is +0.13 eV against two separate defects, Ag on the Co site and an extra Co atom.", "r²SCAN": 16.0, "PBEsol": 15.6, "RPBE": 16.3, "LAK": 16.9}, {"member": "In as an extra atom that has pushed Si off its site", "note": "A host atom has moved 2.47 Å from its site, so the method is less reliable for it.", "r²SCAN": 17.6, "PBEsol": 17.4, "RPBE": 17.8, "LAK": 18.0}, {"member": "Sn as an extra atom that has pushed Si off its site", "note": "A host atom has moved 2.47 Å from its site, so the method is less reliable for it. In r²SCAN the pair of the guest and the pushed atom is hardly bound, if at all, as its energy is +0.05 eV against two separate defects, Sn on the Si site and an extra Si atom.", "r²SCAN": 17.6, "PBEsol": 17.3, "RPBE": 17.6, "LAK": 18.0}, {"member": "Sb as an extra atom that has pushed Si off its site", "note": "A host atom has moved 2.46 Å from its site, so the method is less reliable for it. In r²SCAN it lies 0.3 eV above two separate defects, Sb on the Si site and an extra Si atom, so it's probably only metastable against parting into those.", "r²SCAN": 15.9, "PBEsol": 15.6, "RPBE": 16.0, "LAK": 16.3}, {"member": "Hf", "r²SCAN": 5.8, "PBEsol": 6.03, "RPBE": 5.76, "LAK": 5.45}, {"member": "Ta", "r²SCAN": 8.31, "PBEsol": 8.61, "RPBE": 8.37, "LAK": 7.81}, {"member": "W", "r²SCAN": 13.4, "PBEsol": 13.5, "RPBE": 13.4, "LAK": 13.2}, {"member": "Re", "r²SCAN": 16.8, "PBEsol": 16.4, "RPBE": 16.8, "LAK": 17.2}, {"member": "Ir as an extra atom that has pushed Co off its site", "note": "A host atom has moved 2.71 Å from its site, so the method is less reliable for it. In r²SCAN the pair of the guest and the pushed atom is hardly bound, if at all, as its energy is +0.08 eV against two separate defects, Ir on the Co site and an extra Co atom.", "r²SCAN": 8.25, "PBEsol": 8.69, "RPBE": 8.73, "LAK": 7.87}, {"member": "Pt as an extra atom that has pushed Co off its site", "note": "A host atom has moved 2.68 Å from its site, so the method is less reliable for it. In r²SCAN it lies 0.2 eV above two separate defects, Pt on the Co site and an extra Co atom, so it's probably only metastable against parting into those.", "r²SCAN": 8.77, "PBEsol": 8.92, "RPBE": 9.14, "LAK": 8.73}], "agreement": {"margin": 0.1, "PBEsol against r²SCAN": {"on_each_member's_sign": {"agree": 37, "disagree": 0}, "on_each_pair's_order": {"agree": 638, "disagree": 19, "too_close_to_tell": 9}, "mean_difference": 0.231, "mean_absolute_difference_as_percent_of_the_mean_size": 3.3, "mean_absolute_difference_in_changes_between_members_as_percent_of_their_mean_size": 8.8}, "RPBE against r²SCAN": {"on_each_member's_sign": {"agree": 37, "disagree": 0}, "on_each_pair's_order": {"agree": 648, "disagree": 10, "too_close_to_tell": 8}, "mean_difference": 0.327, "mean_absolute_difference_as_percent_of_the_mean_size": 2.6, "mean_absolute_difference_in_changes_between_members_as_percent_of_their_mean_size": 5.8}, "LAK against r²SCAN": {"on_each_member's_sign": {"agree": 35, "disagree": 0}, "on_each_pair's_order": {"agree": 583, "disagree": 6, "too_close_to_tell": 6}, "mean_difference": 0.0557, "mean_absolute_difference_as_percent_of_the_mean_size": 2.3, "mean_absolute_difference_in_changes_between_members_as_percent_of_their_mean_size": 5.4}}}]}